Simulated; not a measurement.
{"film": "amorphous In₂O₃", "defect": "an oxygen vacancy", "method": "Plane-wave PAW DFT in VASP 6.6.1, with the potentials In_d, Ga_d_GW, Zn, O and H, at 450 eV, in a periodic amorphous cell of about 72 metal atoms, made self-consistent at the one k-point (¼, ¼, ¼). Each run begins with a rough one in PBEsol, which in a charged cell gives a BRMIX warning, as it starts from neutral atoms. Every run is a single point at a structure that r²SCAN relaxed in our DFT code, in a cell that a learned potential had quenched. A defect's structure is a minimum from a search about one site. It needn't be the lowest there, nor its charge the stable one. The cell has one defect for about 100 O, and a uniform background cancels any charge. Its O are matched to the perfect film's by the least movement, which also names any vacant site, and a distance from the defect is from the nearest of that site and its H. The O K edge is the absorption of X-rays by one O's 1s electron, in the dipole approximation, as the mean of three polarisations. The cell is made self-consistent, without spin, with a whole 1s electron or half of one taken from that O and from the cell, in the meta-GGA r²SCAN or LAK. With that density held, the empty levels are found at four special k-points. A line's energy is its level, plus the cost in total energy of the whole hole in the same functional, plus one constant for each method, which puts crystalline ZnO's highest peak at 537.6 eV, the median of seven published spectra, which span 1.1 eV. Lines are Gaussians, 1 eV wide at half height, and there are no vibrations or excitations of a second electron. Everything is for 528 to 548 eV. The edge is where the cross-section first reaches 0.25 Mb, the mean energy is weighted by it, and a peak is a maximum that stands out by 3% of the highest. An initial-state shift is the depth of r²SCAN's 1s level with no hole, less the mean in the perfect cell. For that, the levels of the half of the atoms that lie furthest from the defect are aligned with the perfect cell's. The O is the hydroxyl's, or at a vacancy the one within 4 Å whose level the vacancy changes most, up or down. It's compared with the O at the same site of the perfect film. A film's spectrum would be the mean over all its O. In, Ga and Zn count as bonded to O within 2.65, 2.35 and 2.5 Å, and to H within 2.45, 2.2 and 2.25, and H to O within 1.3.", "film's_making": "The film is modelled by 7 cubic, periodic and stoichiometric cells of 180 atoms, with no surface and no hydrogen of their own. A learned potential cooled each from a melt, at 30 K/ps from 1,900 to 700 K, at no pressure. Most compositions were cooled more slowly, but those like this one then tend to crystallise. 5 more of this film's cells were dropped for beginning to crystallise. r²SCAN relaxed the cells to zero pressure, though a cube keeps a shear stress of about 1 GPa, and aged them: it put a vacancy (neutral, and +2) or a proton at each O, or a hydride beside each metal atom, relaxed, undid that and relaxed again, and kept any form that was over 0.04 eV lower with no O–O or metal–metal bond. A wider search can still find lower ones. A sputtered or ALD film isn't made so, and its structure may differ.", "known_errors": "At three sites in r²SCAN with a whole hole, a 3×3×3 mesh in place of the four k-points changed the cross-section by 1% on average, and moved the edge and peaks by at most 0.1 eV, though a faint peak can come or go. No larger cell was tried, and no second code has repeated a spectrum.", "lab_check": "Six measured peaks of crystalline β-Ga₂O₃, In₂O₃ and Mg(OH)₂ were compared with our nearest ones. On the scale that we had fixed beforehand, from the highest peaks of ZnO and MgO, r²SCAN's with a whole hole were 1.0 eV off on average, or 30% of the peaks' spacing, which misses our bar of 15%. That matched different peaks of MgO, so after seeing the spectra we set the scale here on ZnO alone. On it the miss is 0.5 eV (15%) with a whole hole in either functional, which is no fresh test. Half a hole does as well on the oxides, but gives no separate first peak in the hydroxide. The heights weren't checked, and we found no measured spectrum of a film like these or of a defect.", "series": "O K edges: oxygen vacancies in amorphous In₂O₃", "cell": {"name": "cell 7, site 78", "atoms_with_no_defect": "In72 O108", "side_Å": 13.59, "film's_density_g/cm³": 6.77}, "charge": "0", "metals_about_the_vacant_site_in_the_perfect_film": "In4", "atoms_within_4_Å_of_the_defect_or_described_below,_by_their_numbers_in_this_cell,_xyz_in_Å": "the vacant site: 0.00 0.00 0.00; In 3: 0.66 1.35 -0.81; In 68: 1.32 0.19 1.74; In 44: -0.80 -1.77 -1.14; O 96: 0.27 -0.30 -2.29; In 21: -2.06 -0.37 1.61; O 126: -0.58 -2.46 0.85; O 72: 0.31 2.51 1.01; O 153: -0.43 -0.07 2.85; O 119: -2.84 -0.97 -0.20; O 140: -2.74 1.63 0.93; O 159: 2.64 1.96 -0.73; O 160: 0.06 2.54 -2.42; O 108: 3.14 -0.84 1.67; O 133: -2.63 1.26 -2.41; In 19: -0.94 0.98 -3.54; O 74: 0.54 -3.56 -1.39; In 67: -3.80 0.93 -0.78", "about_this_form": ["In r²SCAN this form's highest filled level lies over the conduction edge or within 0.3 eV of it, so in a larger cell the band may take its electrons.", "The film doesn't go back once this defect is undone, so its changes include a lasting rearrangement."], "O": "atom 96", "is": "the most changed O within 4 Å", "neighbours_(and_how_many_O_each_metal_has)": "In at 2.15 Å (5 O), In at 2.16 Å (6 O), In at 2.25 Å (4 O), In at 2.34 Å (5 O)", "from_the_defect_Å": 2.33, "in_the_perfect_film": "In at 2.10 Å (6 O), In at 2.18 Å (5 O), In at 2.21 Å (5 O), In at 2.24 Å (6 O)", "moved_from_there_Å": 0.53, "initial-state_shift_in_r²SCAN_eV": 0.57, "of_which_the_change_from_the_perfect_film_eV": 0.4, "absorption_in_the_perfect_film": {"cross-section_in_Mb_at_every_0.5_eV_from_528_eV": {"r²SCAN, whole hole": "0.00 0.00 0.00 0.00 0.01 0.03 0.10 0.22 0.42 0.63 0.83 0.99 1.04 0.94 0.76 0.62 0.65 0.71 0.70 0.70 0.69 0.66 0.59 0.53 0.50 0.49 0.47 0.43 0.39 0.40 0.42 0.42 0.37 0.32 0.30 0.31 0.31 0.32 0.32 0.33 0.33", "r²SCAN, half a hole": "0.00 0.00 0.00 0.01 0.03 0.07 0.16 0.28 0.43 0.59 0.75 0.94 1.11 1.09 0.85 0.75 0.83 0.85 0.84 0.87 0.92 0.83 0.71 0.66 0.64 0.62 0.57 0.53 0.52 0.53 0.53 0.49 0.42 0.37 0.37 0.36 0.37 0.37 0.37 0.37 0.36", "LAK, whole hole": "0.00 0.00 0.00 0.00 0.01 0.04 0.11 0.24 0.43 0.61 0.77 0.93 1.04 0.97 0.76 0.61 0.65 0.68 0.65 0.66 0.67 0.63 0.55 0.50 0.47 0.48 0.46 0.42 0.38 0.38 0.41 0.42 0.37 0.32 0.30 0.30 0.32 0.32 0.32 0.33 0.33"}, "peaks_in_eV_(and_Mb)": {"r²SCAN, whole hole": "533.9 (1.04), 536.5 (0.71), 543.2 (0.43)", "r²SCAN, half a hole": "534.2 (1.14), 537.9 (0.92)", "LAK, whole hole": "534.0 (1.04), 536.4 (0.68), 543.3 (0.42)"}, "edge_eV": {"r²SCAN, whole hole": 531.57, "r²SCAN, half a hole": 531.39, "LAK, whole hole": 531.52}, "mean_energy_eV": {"r²SCAN, whole hole": 538.26, "r²SCAN, half a hole": 538.42, "LAK, whole hole": 538.26}}, "absorption_with_the_defect": {"cross-section_in_Mb_at_every_0.5_eV_from_528_eV": {"r²SCAN, whole hole": "0.00 0.00 0.00 0.00 0.03 0.11 0.23 0.40 0.61 0.76 0.89 1.05 1.05 0.83 0.69 0.67 0.62 0.59 0.62 0.60 0.53 0.50 0.57 0.62 0.54 0.43 0.36 0.32 0.30 0.29 0.28 0.28 0.28 0.27 0.27 0.28 0.32 0.37 0.39 0.38 0.40", "r²SCAN, half a hole": "0.00 0.00 0.01 0.05 0.12 0.21 0.31 0.50 0.68 0.77 0.93 1.14 1.20 1.01 0.88 0.83 0.79 0.79 0.77 0.70 0.64 0.67 0.76 0.76 0.66 0.55 0.46 0.40 0.37 0.34 0.34 0.33 0.31 0.30 0.30 0.33 0.38 0.41 0.40 0.41 0.45", "LAK, whole hole": "0.00 0.00 0.00 0.01 0.04 0.12 0.25 0.42 0.61 0.73 0.85 1.03 1.06 0.87 0.70 0.64 0.59 0.57 0.59 0.56 0.49 0.47 0.55 0.60 0.51 0.41 0.35 0.32 0.29 0.27 0.27 0.28 0.27 0.26 0.27 0.28 0.32 0.38 0.39 0.38 0.40"}, "peaks_in_eV_(and_Mb)": {"r²SCAN, whole hole": "533.7 (1.09), 537.1 (0.63), 539.4 (0.62)", "r²SCAN, half a hole": "533.8 (1.21), 539.2 (0.77)", "LAK, whole hole": "533.8 (1.08), 539.4 (0.60)"}, "edge_eV": {"r²SCAN, whole hole": 531.07, "r²SCAN, half a hole": 530.73, "LAK, whole hole": 531.01}, "mean_energy_eV": {"r²SCAN, whole hole": 537.87, "r²SCAN, half a hole": 537.79, "LAK, whole hole": 537.85}}, "change_from_the_perfect_film_eV": {"edge": {"r²SCAN, whole hole": -0.51, "r²SCAN, half a hole": -0.67, "LAK, whole hole": -0.51}, "mean energy": {"r²SCAN, whole hole": -0.38, "r²SCAN, half a hole": -0.63, "LAK, whole hole": -0.41}}, "run_times": ["r²SCAN ground state, with core levels and field gradients, in VASP, 2 runs (179 to 180 atoms): 506 to 602 s each on 16 vCPUs (AMD EPYC, Intel Xeon).", "r²SCAN single point with a core hole, and its absorption at that density, in VASP, 2 runs (179 to 180 atoms): 2,153 to 2,579 s each on 16 vCPUs (AMD EPYC, Intel Xeon).", "r²SCAN single point with half a core hole, and its absorption at that density, in VASP, 2 runs (179 to 180 atoms): 1,447 to 4,186 s each on 16 vCPUs (AMD EPYC).", "LAK single point with a core hole, and its absorption at that density, in VASP, 2 runs (179 to 180 atoms): 2,395 to 2,482 s each on 16 vCPUs (Intel Xeon).", "LAK ground state, with core levels and field gradients, in VASP, 2 runs (179 to 180 atoms): 505 to 981 s each on 16 vCPUs (AMD EPYC)."]}